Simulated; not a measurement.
{"formula": "Lu2Mo3O12", "space_group": "P-42_1m", "property": "Bader charges", "method": {"name": "r²SCAN, with Bader's analysis of the density", "program": "our DFT code", "known_error": "In our tests on over 100 crystals, our DFT code's and VASP's mean charges of an element differed by 0.01 e in the median, and by about 0.3 e at most, in perchlorates, where our DFT code's match a calculation with all the electrons."}, "notes": ["Sites are numbered by element in the order of the structure's list, and are given only where an element's atoms differ by 0.05 e or more.", "A Bader charge is not an oxidation state: in a salt it's usually smaller, and in an alloy it also counts how the atoms share the space.", "Our own script averages the atoms' charges, and gives any maximum of the density on a bond between two like atoms of a non-metal or metalloid to those atoms.", "The remaining notes are on the crystal's structure and ground state.", "In a wide-gap oxide of Ti, V, Nb, Ta, Mo or W, the gap in r²SCAN is typically 0 to 15% below the measured edge of absorption, by our tests."], "values": {"mean_charges_e": {"Lu": 2.32, "Mo": 2.76, "O": -1.08}, "charges_of_unlike_sites_e": {"O1": -1.06, "O2": -1.15, "O3": -1.06, "O4": -1.07}, "mean_basin_volumes_Å3": {"Lu": 12.1, "Mo": 11.4, "O": 17.0}}, "structure": {"cell": {"a": 7.267, "c": 10.44}, "sites": [["Lu", "4e", 0.1851, 0.6851, 0.2613], ["Mo", "2a", 0, 0, 0], ["Mo", "4e", 0.2058, 0.7058, 0.6443], ["O", "4e", 0.1932, 0.6932, 0.4768], ["O", "4e", 0.3746, 0.8746, 0.691], ["O", "8f", 0.0082, 0.2244, 0.7046], ["O", "8f", 0.0404, 0.8069, 0.098]], "relaxed_in": "r²SCAN", "starting_structure": "a guess, made by putting other elements into another crystal's structure, and relaxing or resizing it with learned potentials"}, "ground_state": {"method": "r²SCAN", "program": "our DFT code", "energy_above_hull_meV_per_atom": 13, "magnetic_order": "none"}, "notes_on_the_results": {"notes": ["The basins leave out 5% of the cell, where the density is under 0.001 electrons per bohr³.", "The remaining notes are on the crystal's structure and ground state.", "The crystal lies 13 meV per atom above another structure of this formula, one from the Materials Project in space group Pbcn."]}, "run_times": {"this_property": ["Our DFT code, r²SCAN single point with Bader charges (34 atoms, 72 k-points): 32 s on 16 vCPUs (AMD EPYC)."]}}